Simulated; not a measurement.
{"formula": "Cs2BaP2O7", "space_group": "P2_1/c", "property": "relaxed structure and formation energy", "method": {"name": "r²SCAN", "program": "dft", "known_error": "On oxides and halides in our tests, it missed measured formation enthalpies by 0.07 eV per atom and volumes by 1% on average. Its competing phases and elements may have used any of our builds. Put on one zero, their energies agreed within 0.13 meV per atom in nine of ten, but about one magnetic run in fifty ended in another state."}, "notes": ["The hull is built from a list of measured and predicted phases of these elements, in the same method. Most of those were relaxed by a learned potential and then loosely by DFT, which in a few left the potential's cell as it was.", "A label such as Cs1 counts that element's sites, in the structure's order.", "The formation energy is relative to bcc Cs, bcc Ba, black P (measured enthalpies usually start from red P or else from white P, which lies higher) and O₂ molecules.", "Our list of phases has no other structure of this formula, so none was compared.", "The gap in r²SCAN is typically 20 to 30% too narrow, by our tests."], "structure": {"cell": {"a": 10.812, "b": 6.219, "c": 15.263, "beta": 118.6}, "sites": [["Cs", "4e", 0.0142, 0.2386, 0.146], ["Cs", "4e", 0.4625, 0.2227, 0.3233], ["Ba", "4e", 0.264, 0.2403, 0.5104], ["P", "4e", 0.1753, 0.7448, 0.1405], ["P", "4e", 0.3198, 0.7211, 0.3634], ["O", "4e", 0.0153, 0.7337, 0.0808], ["O", "4e", 0.2023, 0.6941, 0.7529], ["O", "4e", 0.2373, 0.5665, 0.6112], ["O", "4e", 0.2468, 0.5313, 0.1452], ["O", "4e", 0.2689, 0.4998, 0.3751], ["O", "4e", 0.3099, 0.6098, 0.9317], ["O", "4e", 0.4614, 0.7166, 0.3648]], "relaxed_in": "r²SCAN", "before_relaxation": {"source": "a measured one from the Crystallography Open Database", "space_group": "P2_1/c", "cell": {"a": 10.758, "b": 6.182, "c": 15.157, "beta": 118.01}, "sites": [["Cs", "4e", 0.0186, 0.2353, 0.1567], ["Cs", "4e", 0.4668, 0.2239, 0.326], ["Ba", "4e", 0.2596, 0.2427, 0.5085], ["P", "4e", 0.1733, 0.7401, 0.1415], ["P", "4e", 0.3238, 0.7237, 0.3645], ["O", "4e", 0.0158, 0.7223, 0.0935], ["O", "4e", 0.2163, 0.6875, 0.7553], ["O", "4e", 0.2229, 0.574, 0.6028], ["O", "4e", 0.2453, 0.5291, 0.1444], ["O", "4e", 0.2684, 0.505, 0.3738], ["O", "4e", 0.312, 0.6063, 0.9315], ["O", "4e", 0.4665, 0.713, 0.369]]}}, "values": {"formation_energy_eV_per_atom": -2.706, "energy_above_hull_meV_per_atom": 0, "cohesive_energy_eV_per_atom": 5.21, "band_gap_eV": 5.46, "gap_is_direct": true, "least_direct_gap_eV": 5.46, "density_g_per_cm3": 4.25, "volume_Å3_per_atom": 18.77, "magnetic_order": "none", "dimensions_of_bonding": 3, "is_polar": false, "nearest_neighbours_Å": {"P–O": 1.52, "Ba–O": 2.64, "Cs–O": 3.09}, "neighbours": {"Cs1": "11 O at 3.11 to 3.71 Å [1 more O at 4.01 Å]", "Cs2": "11 O at 3.09 to 3.59 Å", "Ba": "6 O at 2.64 to 2.74 Å [BaO₆ octahedron, angles 84 to 99°]", "P1 and P2": "4 O at 1.52 to 1.64 Å", "O1, O4, O6 and O7": "1 P at 1.52 Å, 1 Ba at 2.65 to 2.74 Å and 3 Cs at 3.11 to 3.51 Å", "O2": "2 P at 1.64 Å (132° apart) and 3 Cs (1 at 3.30, 1 at 3.39 and 1 at 3.59 Å)", "O3": "1 P at 1.52 Å, 1 Ba at 2.64 Å and 4 Cs at 3.19 to 3.71 Å", "O5": "1 P at 1.52 Å, 1 Ba at 2.64 Å and 3 Cs (1 at 3.09, 1 at 3.28 and 1 at 3.64 Å)"}, "shortest_distances_of_other_pairs_Å": {"Cs–P": 3.55}, "lowest_mixture_of_other_formulas": [{"formula": "Cs5P3O10", "space_group": "C2/c", "share_of_atoms": 0.6, "formation_energy_eV_per_atom": -2.429, "structure_is_by_analogy": true}, {"formula": "Ba3(PO4)2", "space_group": "R-3m", "share_of_atoms": 0.217, "formation_energy_eV_per_atom": -3.151, "structure_is_from": "the Materials Project"}, {"formula": "Ba2P2O7", "space_group": "Pnma", "share_of_atoms": 0.183, "formation_energy_eV_per_atom": -3.018, "structure_is_from": "the Materials Project"}], "energy_above_that_mixture_meV_per_atom": -12}, "measured": ["Measured at an unlisted temperature: a = 10.758 Å, b = 6.182 Å, c = 15.157 Å and β = 118.01° (Li et al., Dalton Transactions, 2016; COD 7037899). The relaxed volume is 1.2% larger. In the measured cell, the relaxed fractional coordinates put every atom within 0.21 Å of its measured place.", "Measured: volume 18.54 Å³/atom (296 K, diffraction)."], "notes_on_the_results": {"notes": ["DFT reaches this structure both by itself and after a learned potential has taken the relaxation's first steps. No distortion of lower symmetry was looked for, except any that an order of spins or orbitals brings, so the crystal may be unstable against one.", "Through its 6 O, Ba shares corners with 6 P. Through its 4 O, each P shares corners with 3 Ba and 1 P (P–O–P 132°). That count leaves out Cs.", "The relaxed crystal is itself among the listed phases, one from the Materials Project, and the Materials Project or the COD lists a sample in its space group.", "No moments survive from a start with parallel spins.", "The band gap is direct, at Γ."]}, "run_times": {"relaxation_and_ground_state": ["The learned potential PET-MAD, first guess at the structure, which DFT may not use (48 atoms): 27 s on 4 vCPUs (AMD EPYC).", "r²SCAN single point, 3 runs (48 atoms): from 20 s to 22 s (both of those: 12 k-points, spin-polarised) on 16 vCPUs (AMD EPYC), summing to 62 s.", "r²SCAN relaxation, 2 runs (48 atoms): 19 s (12 k-points, 6 steps) and 20 s (8 k-points, 7 steps) on 16 vCPUs (AMD EPYC).", "r²SCAN single point with band energies, 2 runs (48 atoms, 12 k-points): 12 s (bands at 5 k-points) and 42 s (bands at 48 k-points) on 16 vCPUs (AMD EPYC).", "Together these used 43 vCPU-minutes."]}}